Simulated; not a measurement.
{"material": "amorphous In₅₃Sn₄₇ oxide", "family": "amorphous oxide semiconductors", "design": {"base": "In", "second": "Sn", "second_percent": 47, "third": null, "third_percent": 0, "fourth": null, "fourth_percent": 0}, "nominal_atomic_percent": {"In": 19.38, "O": 63.44, "Sn": 17.18}, "method": "One cell of this glass, which learned potentials quenched from the melt and DFT then relaxed. One cell's values scatter about the glass's. Springs kept the hot anions from pairing. So fast a quench leaves more disorder than a real glass has, and the composition may really crystallise or unmix. VASP then calculated the cells in r²SCAN+rVV10 at one k-point, without spin. A cell counts as relaxed if no force is over 0.15 eV/Å. A learned potential proposes how the ions follow a strain or a field, and directions in which it slides are pinned. That can leave one cell's modulus a fifth too high. The moduli are Voigt's averages, an upper bound. Neighbours are counted within 1.32 times the cation's usual distance to its three nearest anions, and their means are over the cations. The mean bond length averages each kind of bond's median. The formation energy is from the elements' crystals and molecules, whose runs had their own cutoff and k-meshes, with no correction. The electrons' responses are plain r²SCAN's. ε∞ is from our DFT code, by perturbation theory on a 3×3×3 mesh, with the cells as VASP had relaxed them. The ions' part of κ is VASP's, with Born charges from a finite field at one k-point. The spectrum is VASP's, of independent electrons on a 3×3×3 mesh, with the empty bands raised by HSE06's shift. Tauc's line is fitted where α is 30,000 to 200,000 per cm, and no gap is given where it ends well below the cells' lowest transitions. The index is at 633 nm, from our DFT code's ε∞, with that spectrum's dispersion.", "check_against_measurements": {"summary": "Against measurements on dense films and bulk glasses of oxides and oxynitrides, this method's mean error, and its root-mean-square error in a change, were: density 1% low and 5% (45 cases); Young's modulus 18% low and 21% (29 cases); index 1% high and 3% (34 cases); dielectric constant κ 3% low and 37% (76 cases); Tauc gap 13% low and 23% (31 cases, and 1 with no value). Over amorphous materials of all sorts, they were 1% high and 2% for 50 bond lengths, and 1% high and 13% for 53 coordination numbers. No formation energy or thermal conductivity was compared. Those cases had ε∞ from VASP's finite field at one k-point, so the index and κ with our DFT code's ε∞ haven't been compared with measurements.", "properties": {"density": {"bar": "met", "least_change_taken_as_resolved": "12%"}, "Young's modulus": {"bar": "missed, with an error in a change of 21% (23% among films), against a bar of 11% and 64% for predicting no change", "least_change_taken_as_resolved": "26%"}, "refractive index": {"bar": "missed, with an error in a change of 4.1% among films, against a bar of 3.5% and 19% for predicting no change", "least_change_taken_as_resolved": "7%"}, "dielectric constant κ": {"bar": "missed, with an error in a change of 37% (45% among films), against a bar of 15% and 90% for predicting no change", "least_change_taken_as_resolved": "57%"}, "mean bond length": {"bar": "missed, with an error in a change of 2.7% among films, against a bar of 2% and 22% for predicting no change", "least_change_taken_as_resolved": "4%"}, "mean coordination number": {"bar": "missed, with an error in a change of 13% (15% among films), against a bar of 10% and 69% for predicting no change", "least_change_taken_as_resolved": "17%"}}}, "atoms_in_the_cell": {"In": 20, "O": 66, "Sn": 18}, "density_g_per_cm3": 6.734, "youngs_modulus_gpa": 106.595, "mean_coordination": 5.868, "mean_bond_length_angstrom": 2.125, "formation_energy_ev_per_atom": -1.752, "static_dielectric_constant": 15.361, "refractive_index": 2.166, "bulk_modulus_gpa": 110.377, "shear_modulus_gpa": 39.803, "electronic_dielectric_constant": 4.401, "hse06_gap_between_levels_at_gamma_ev": 2.053, "failures": [], "structure_from_the_learned_potential": {"cubic_cell_side_angstrom": 11.083, "positions_angstrom": {"In": [[5.619, 9.287, 10.524], [4.664, 0.758, 4.461], [2.145, 2.051, 9.872], [5.211, 2.029, 7.654], [3.104, 0.173, 1.471], [2.981, 7.747, 1.537], [2.966, 5.06, 4.194], [10.523, 7.456, 10.759], [8.855, 9.728, 2.983], [10.942, 4.648, 9.24], [7.43, 7.336, 8.644], [10.161, 1.302, 0.675], [4.329, 3.72, 1.287], [5.168, 5.255, 6.647], [1.28, 5.0, 0.999], [8.726, 1.542, 4.396], [2.475, 6.936, 7.598], [7.388, 4.132, 10.124], [6.785, 0.911, 1.572], [10.347, 2.029, 7.631]], "O": [[10.958, 1.108, 4.167], [3.388, 1.946, 0.46], [4.387, 7.644, 3.122], [0.646, 3.642, 7.612], [0.601, 9.611, 7.943], [3.752, 5.458, 8.219], [7.184, 9.897, 1.807], [1.019, 7.247, 6.232], [4.856, 4.672, 3.222], [7.089, 5.329, 5.214], [1.069, 1.196, 6.774], [5.795, 7.921, 1.06], [4.865, 9.69, 4.75], [2.617, 0.099, 9.115], [0.309, 6.627, 8.844], [2.522, 9.477, 2.777], [11.012, 2.924, 1.665], [1.961, 9.821, 5.291], [7.996, 10.673, 4.795], [8.939, 11.066, 10.603], [0.498, 9.408, 10.63], [3.35, 2.686, 8.292], [9.746, 6.649, 4.416], [2.624, 7.32, 9.842], [6.735, 2.335, 9.161], [9.5, 8.409, 9.051], [3.178, 9.013, 7.784], [8.677, 3.024, 0.348], [6.411, 1.907, 4.197], [5.39, 4.543, 10.691], [9.387, 7.897, 1.508], [1.967, 6.907, 3.667], [6.76, 5.349, 8.17], [9.106, 3.77, 8.636], [3.735, 3.949, 5.793], [7.142, 9.52, 8.922], [10.338, 5.336, 0.103], [2.43, 3.862, 2.406], [9.286, 8.806, 6.178], [1.364, 3.603, 4.851], [0.932, 0.468, 1.698], [10.782, 9.172, 3.451], [8.61, 3.412, 3.463], [7.656, 5.294, 2.1], [8.853, 0.742, 2.324], [6.816, 8.086, 6.571], [2.642, 1.09, 3.563], [7.395, 7.985, 3.512], [6.248, 3.394, 6.548], [0.965, 7.22, 1.23], [5.413, 7.548, 9.429], [10.986, 5.196, 2.658], [7.911, 6.364, 10.522], [6.19, 2.86, 1.714], [8.97, 6.265, 7.057], [3.769, 6.726, 5.747], [9.085, 0.198, 7.899], [3.538, 9.483, 0.215], [9.062, 2.693, 6.137], [6.032, 0.206, 10.758], [0.029, 1.267, 9.662], [4.982, 11.053, 2.447], [1.534, 3.983, 10.315], [6.451, 0.345, 7.368], [3.718, 1.014, 6.312], [3.375, 5.784, 0.783]], "Sn": [[8.101, 7.141, 5.289], [9.415, 4.257, 1.775], [2.288, 9.272, 9.667], [2.291, 10.723, 7.084], [8.056, 4.28, 6.916], [1.054, 10.633, 3.598], [5.73, 9.112, 2.958], [7.4, 0.464, 9.282], [11.066, 7.154, 3.094], [10.545, 7.717, 7.317], [7.57, 7.079, 1.306], [3.219, 8.341, 4.639], [7.654, 9.974, 6.678], [2.222, 2.904, 6.592], [4.27, 6.047, 10.04], [1.129, 2.483, 3.224], [10.345, 10.351, 9.29], [6.636, 3.87, 3.514]]}}, "structure_relaxed_by_dft": {"cubic_cell_side_angstrom": 11.062, "positions_angstrom": {"In": [[5.628, 9.269, 10.522], [4.654, 0.769, 4.454], [2.137, 2.046, 9.865], [5.194, 2.04, 7.642], [3.1, 0.179, 1.458], [2.982, 7.74, 1.528], [2.98, 5.069, 4.193], [10.502, 7.443, 10.742], [8.844, 9.695, 2.955], [10.93, 4.642, 9.228], [7.412, 7.326, 8.628], [10.156, 1.27, 0.679], [4.327, 3.716, 1.288], [5.166, 5.252, 6.633], [1.294, 4.998, 1.003], [8.705, 1.524, 4.389], [2.455, 6.905, 7.588], [7.383, 4.121, 10.112], [6.782, 0.91, 1.556], [10.32, 2.023, 7.62]], "O": [[10.933, 1.114, 4.154], [3.388, 1.953, 0.464], [4.378, 7.636, 3.13], [0.643, 3.639, 7.603], [0.574, 9.601, 7.896], [3.75, 5.438, 8.209], [7.162, 9.853, 1.766], [1.011, 7.226, 6.198], [4.864, 4.675, 3.218], [7.081, 5.317, 5.197], [1.054, 1.199, 6.756], [5.759, 7.876, 1.059], [4.863, 9.68, 4.766], [2.604, 0.099, 9.092], [0.325, 6.622, 8.82], [2.532, 9.465, 2.774], [11.008, 2.898, 1.668], [1.953, 9.821, 5.271], [7.949, 10.629, 4.766], [8.912, 11.033, 10.58], [0.496, 9.382, 10.59], [3.337, 2.684, 8.29], [9.717, 6.626, 4.395], [2.62, 7.302, 9.846], [6.725, 2.338, 9.144], [9.473, 8.387, 9.036], [3.154, 8.986, 7.754], [8.666, 2.993, 0.35], [6.41, 1.904, 4.194], [5.392, 4.533, 10.675], [9.365, 7.884, 1.511], [1.965, 6.901, 3.661], [6.748, 5.347, 8.159], [9.089, 3.762, 8.626], [3.74, 3.934, 5.783], [7.129, 9.508, 8.878], [10.313, 5.322, 0.103], [2.439, 3.864, 2.424], [9.245, 8.792, 6.172], [1.349, 3.635, 4.875], [0.918, 0.398, 1.646], [10.766, 9.151, 3.461], [8.612, 3.394, 3.455], [7.654, 5.278, 2.101], [8.835, 0.721, 2.322], [6.774, 8.053, 6.548], [2.619, 1.111, 3.544], [7.369, 7.962, 3.505], [6.247, 3.389, 6.535], [0.961, 7.215, 1.23], [5.401, 7.545, 9.408], [10.977, 5.172, 2.664], [7.892, 6.36, 10.507], [6.183, 2.856, 1.71], [8.969, 6.244, 7.034], [3.762, 6.711, 5.739], [9.061, 0.201, 7.869], [3.545, 9.474, 0.209], [9.046, 2.688, 6.121], [6.013, 0.214, 10.727], [0.027, 1.261, 9.646], [4.978, 11.036, 2.448], [1.543, 3.98, 10.303], [6.416, 0.352, 7.342], [3.693, 1.015, 6.297], [3.381, 5.77, 0.795]], "Sn": [[8.081, 7.127, 5.276], [9.411, 4.234, 1.769], [2.293, 9.252, 9.648], [2.272, 10.706, 7.065], [8.049, 4.275, 6.905], [1.051, 10.622, 3.569], [5.717, 9.102, 2.968], [7.384, 0.472, 9.253], [11.053, 7.136, 3.096], [10.524, 7.708, 7.295], [7.547, 7.061, 1.313], [3.208, 8.335, 4.643], [7.602, 9.949, 6.658], [2.22, 2.904, 6.589], [4.273, 6.037, 10.028], [1.119, 2.522, 3.258], [10.316, 10.328, 9.264], [6.637, 3.862, 3.507]]}}, "run_times": ["melt and quench on the learned potential PET-MAD-S 1.6, 5 runs (96 to 104 atoms): 7,774 to 12,470 s each on 4 vCPUs (AMD EPYC, Intel Xeon).", "r²SCAN response to a field in our DFT code, 4 runs (101 to 104 atoms): 29 to 35 s each on one H100."]}